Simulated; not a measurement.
{"film": "amorphous InGaZnO₄ of low density (5.53 g/cm³)", "defect": "one N in place of an O", "series": "N atoms in place of O in amorphous InGaZnO₄ of low density (5.53 g/cm³), from site to site", "method": "Plane-wave PAW DFT in our DFT code, at the one k-point (¼, ¼, ¼) and at the film's own fixed lattice. r²SCAN found the structures, with the middle of a smooth cutoff at 330 eV in the searches and then at 540 eV. HSE06, DD-PBE0 and HISS are single points at those structures, at 510 eV. DD-PBE0 has 1/ε∞ = 0.292 of exact exchange, by the film's calculated ε∞, and HISS is a double range-separated hybrid. An even number of electrons was relaxed without spin, and then tested for a lower magnetic state in r²SCAN, but not in the hybrids. \"HSE06, relaxed\" is no single point, but has each structure converged again in HSE06. At each charge DFT relaxed starting structures about the site. Where a first round of those gave a form of the wanted sort, with an even number of electrons, a learned potential proposed more. The lowest form of that sort was taken, which needn't be the lowest in the cell. Where hops were searched, it then settled, step by step, into any lower minimum that it reaches with its charge kept, either over less than 0.2 eV or, if that minimum is no hop away, by a way no higher than its lowest hop. The film wasn't annealed about it. At −1 it's the ion N³⁻ at the chosen O's site, or within 2.5 Å of it. At 0 that N has one hole, and at +1 it's bonded to a neighbouring O, wherever the two then lie. A lone N with two holes, or one that is bonded to several O, wasn't searched. A single hole counts as trapped if two atoms have at least 0.45 of its spin in r²SCAN, by Hirshfeld's moments. r²SCAN tends to spread a hole, and to distort the film too little about it. It may find none where a hybrid would, and the hybrids' single points may bind one too weakly. That, or a missed form, would make the correlation energy U too low. A formation energy has the Fermi level at the same method's conduction edge, counts N from ½N₂ and O from ½O₂ at rest, and has Kumagai and Oba's correction for a charge's images. A level (q/q′) is the Fermi level at which those charges' lowest forms tie. Unless they say otherwise, levels are counted from the same method's conduction edge in the perfect cell, with its atoms at rest, so a positive one is in the band. The valence edge is that cell's highest filled level, and a level under it means that the holes would rather be in the band. Two charges' forms may lie at different places, and what is calculated from both then includes the energy of that move. The edges are from a 2×2×2 mesh through Γ. Electrons that spread over more than a quarter of the atoms are the band's, and give no value. Atoms' charges and spins, lengths and harmonic wavenumbers are r²SCAN's, the last with all but the defect's own atoms held. A free energy adds the ideal gases, those atoms' modes and an O₂'s spin states, less the chosen O's three modes for each O of the film that those atoms include or replace, and no other change in the film's vibrations or edges. To see whether the glass itself had relaxed, each of r²SCAN's forms was undone and relaxed, which can miss a gain. A form one hop away wasn't, and may include one. It's the end of a hop that was recorded, and others may end lower. In, Ga and Zn count as bonded to O, F or N within 2.65, 2.35 and 2.5 Å, and to Cl within 0.35 more. Two anions are bonded within 2.1 Å, or 2.3 with Cl. A metal's count of O leaves out an added O₂. Its bond to O is broken or made if it passes that length by 0.15 Å on both sides. Coordinates are in Å from the middle of the defect's anions, or from the O that has most of a lone hole, as are a form's distances to the chosen site and to other forms. The film's change leaves out any atom that is added or taken out, with its bonds.", "film's_making": "The film is modelled by 8 cubic, periodic and stoichiometric cells of 168 atoms, with no surface and no hydrogen of their own. A learned potential cooled each from a melt, at 10 K/ps from 1,900 to 700 K, in a swollen box that it then released, which left it less dense, with wider voids. r²SCAN relaxed the cells to zero pressure, though a cube keeps a shear stress of about 1 GPa, and aged them: it put a vacancy (neutral, and +2) or a proton at each O, or a hydride beside each metal atom, relaxed, undid that and relaxed again, and kept any form that was over 0.04 eV lower with no O–O or metal–metal bond. A wider search can still find lower ones. A sputtered or ALD film isn't made so, and its structure may differ.", "known_errors": "At 30 sites of ten such defects in three compositions, r²SCAN's search was repeated with up to twice the starts and other random shakes. Of their 55 forms, 51 kept their energy within 0.05 eV. The other four differed by 0.3 to 0.5 eV (20 to 35% of r²SCAN's mean gap), two each way, so a search can miss a lower form. In cells four times as large, relaxed again in r²SCAN at the lower cutoff and with no new search, 55 formation energies moved by 0.13 eV, and 39 levels by 0.12 (root mean squares; both about 9% of that gap). Those of charged added O, of two holes and of two trapped electrons moved by up to 0.5. At the same structures, 16 r²SCAN levels differed in VASP by 0.04 eV, and 47 formation energies by 0.08 (root mean squares; 3 and 6% of that gap). From each method's conduction edge, 27 two-electron levels of added O, and of N, F or Cl in an O's place, lay on average 0.60 eV higher in r²SCAN than in the RPA with G₀W₀'s edge, and 0.42 higher in HSE06 (20 and 14% of G₀W₀'s gap). DD-PBE0's and HISS's differed from the RPA's by 2 and 4% of it (root mean squares).", "lab_check": "No energy or level of this defect in an amorphous film was compared with a measurement, so those and their trends with composition are unchecked. In crystals, the enthalpies of making Zn₃N₂, GaN and InN from their metals' oxides and N₂, with O₂ given off, were compared with measured ones, at 298 K and with r²SCAN's harmonic modes. HSE06's were 8% too low (0.39 eV for each N; a root mean square), which misses our bar of 0.2 eV, DD-PBE0's 8%, r²SCAN's 6% and HISS's 3%. HSE06's changes between metals were off by 22% of the measured changes, within our bar of 50%. In crystalline ZnO, the (0/−1) level's depth under the conduction edge was compared with a measured optical threshold. HSE06's was 45% too shallow (0.95 eV), which misses our bar of 0.3 eV, r²SCAN's 72%, DD-PBE0's 30% and HISS's 27%, though a threshold can overstate a level's depth. There HSE06 puts most of the neutral form's hole on N, as is observed. The level's change between oxides is unchecked. HSE06's gap of amorphous InGaZnO₄ is 21% under measured ones, and DD-PBE0's and HISS's are 8 to 9% over.", "cell": {"atoms": "In24 Ga24 Zn24 O96", "side_Å": 13.27, "film's_density_g/cm³": 5.53}, "site": "cell 6, site 164 (InGaZn2), an O that was chosen at random, apart from its cell's others", "that_O_in_the_perfect_film": {"its_metals_(and_how_many_O_each_has)": "Ga at 1.83 Å (4 O), Zn at 1.98 Å (4 O), In at 2.16 Å (5 O), Zn at 2.49 Å (5 O)", "Bader_charge_e": -1.31, "electron's_potential_energy_over_the_mean_at_O_eV": 0.01, "atoms_within_3.5_Å_of_it_xyz": "O 0.00 0.00 0.00; Ga 1.62 -0.84 0.06; Zn -0.22 0.96 -1.71; In -1.22 1.46 1.03; Zn -1.74 -1.66 0.65; O -1.70 2.03 -0.94; O 1.70 -1.70 -1.63; O -0.44 -2.89 -0.09; O -2.11 -0.24 2.03; O 0.46 2.65 1.34; O 2.96 0.38 0.43; O -2.78 -1.12 -0.97; O 2.19 -2.24 1.09; O -0.99 0.02 -3.23; O 1.12 2.03 -2.55"}, "cell's_gap_eV": {"r²SCAN": 1.4, "HSE06": 2.57, "DD-PBE0": 3.68, "HISS": 3.44, "HSE06, relaxed": 2.65}, "calculated_static_permittivity_in_the_correction": 11.0, "charges": [{"charge": "+1", "starting_structures": "33, of which 1 shared their charge with a band, or had no bond to hold it", "it_is": "N bonded to an O", "bonds": ["O–N at 1.533 Å"], "its_anions": [{"atom": "O", "its_metals_(and_how_many_O_each_has)": "In at 2.10 Å (5 O), Zn at 2.11 Å (4 O)", "Bader_charge_e": -0.89}, {"atom": "N", "its_metals_(and_how_many_O_each_has)": "Ga at 1.95 Å (3 O), Zn at 2.03 Å (3 O), In at 2.28 Å (5 O)", "Bader_charge_e": -0.88}], "from_the_chosen_site_Å": 1.55, "film's_change": {"furthest_move": "In by 1.04 Å", "move_over_0.5_Å": "2 In, 2 O and 2 Zn", "bonds_broken": "1 In–O, 1 Ga–O and 2 Zn–O", "bonds_made": "3 In–O and 1 Zn–O"}, "atoms_within_3.5_Å_xyz": "O 0.27 0.59 0.41; N -0.27 -0.59 -0.41; Ga 1.10 -1.97 -0.60; Zn -0.47 0.06 -2.32; In 2.35 0.86 0.35; In -2.52 -0.31 -0.25; Zn -0.44 1.97 1.84; O 2.72 -1.03 -0.42; O -2.12 1.02 -1.80; O -1.20 0.66 3.15", "its_own_atoms'_wavenumbers_cm⁻¹": [735, 641, 481, 409, 318, 158], "highest_filled_Kohn–Sham_level,_where_it's_over_the_valence_edge_and_lies_at_the_defect,_from_the_conduction_edge_eV": {"r²SCAN": -1.17, "HSE06": -2.21, "DD-PBE0": -3.31, "HISS": -3.09, "HSE06, relaxed": -2.18}, "formation_energy_eV": {"r²SCAN": 5.84, "HSE06": 6.03, "DD-PBE0": 6.55, "HISS": 6.67, "HSE06, relaxed": 6.05}, "of_which_the_images'_correction_in_r²SCAN_eV": 0.1, "to_add_for_a_free_energy_eV": {"against": "1 bar of N₂ and 0.2 bar of O₂"}}, {"charge": "0", "starting_structures": "7, of which 1 shared their charge with a band, or had no bond to hold it", "its_anions": [{"atom": "N", "its_metals_(and_how_many_O_each_has)": "Ga at 1.87 Å (3 O), Zn at 1.95 Å (3 O), In at 2.17 Å (4 O)", "Bader_charge_e": -1.18, "spin": 0.74}], "atoms_with_at_least_0.1_of_the_hole's_spin": [{"atom": "N", "its_metals_(and_how_many_O_each_has)": "Ga at 1.87 Å (3 O), Zn at 1.95 Å (3 O), In at 2.17 Å (4 O)", "Bader_charge_e": -1.18, "spin": 0.74, "is_the_defect's_own_atom": true}], "from_the_chosen_site_Å": 0.12, "film's_change": {"furthest_move": "O by 0.18 Å"}, "atoms_within_3.5_Å_xyz": "N 0.00 0.00 0.00; Ga 1.60 -0.97 0.04; Zn -0.30 0.87 -1.72; In -1.34 1.38 1.01; Zn -1.88 -1.78 0.67; O -1.83 1.95 -0.97; O -0.45 -2.81 -0.11; O 0.37 2.57 1.29; O 2.93 0.28 0.42; O 1.68 -1.81 -1.66; O -2.25 -0.35 2.03; O -2.85 -1.19 -0.98; In 2.35 2.18 1.02; O 2.19 -2.38 1.05; O 1.00 1.96 -2.61; O -1.09 -0.03 -3.25", "formation_energy_eV": {"r²SCAN": 4.44, "HSE06": 4.55, "DD-PBE0": 4.57, "HISS": 4.63, "HSE06, relaxed": 4.55}}, {"charge": "−1", "starting_structures": "25", "it_is": "a nitride ion", "its_anions": [{"atom": "N", "its_metals_(and_how_many_O_each_has)": "Ga at 1.84 Å (3 O), Zn at 1.96 Å (3 O), Zn at 2.08 Å (4 O), In at 2.12 Å (4 O)", "Bader_charge_e": -1.56}], "from_the_chosen_site_Å": 0.23, "film's_change": {"furthest_move": "O by 0.31 Å"}, "atoms_within_3.5_Å_xyz": "N 0.00 0.00 0.00; Ga 1.71 -0.68 0.08; Zn -0.14 1.02 -1.67; Zn -1.44 -1.41 0.50; In -1.03 1.56 1.01; O -1.66 2.19 -0.96; O -2.06 -0.16 2.08; O 1.84 -1.64 -1.60; O -0.40 -3.03 -0.10; O -2.69 -1.09 -1.05; O 0.61 2.85 1.28; O 3.13 0.50 0.43; O 2.35 -2.13 1.05; O -0.91 0.18 -3.29; Ga 0.53 -2.98 -1.67", "its_own_atoms'_wavenumbers_cm⁻¹": [750, 513, 426], "highest_filled_Kohn–Sham_level,_where_it's_over_the_valence_edge_and_lies_at_the_defect,_from_the_conduction_edge_eV": {"r²SCAN": -0.68, "HSE06": -1.65, "DD-PBE0": -2.71, "HISS": -2.39, "HSE06, relaxed": -1.66}, "formation_energy_eV": {"r²SCAN": 3.99, "HSE06": 3.82, "DD-PBE0": 3.43, "HISS": 3.8, "HSE06, relaxed": 3.77}, "of_which_the_images'_correction_in_r²SCAN_eV": 0.12, "to_add_for_a_free_energy_eV": {"against": "1 bar of N₂ and 0.2 bar of O₂", "100 °C": -0.05}}], "between_the_charges'_forms_in_r²SCAN_Å": {"+1 and 0": 1.5, "+1 and −1": 1.7, "0 and −1": 0.3}, "levels_from_the_conduction_edge_eV": {"(+1/−1)": {"r²SCAN": -0.92, "HSE06": -1.1, "DD-PBE0": -1.56, "HISS": -1.44, "HSE06, relaxed": -1.14}, "(+1/0)": {"r²SCAN": -1.39, "HSE06": -1.47, "DD-PBE0": -1.98, "HISS": -2.04, "HSE06, relaxed": -1.5}, "(0/−1)": {"r²SCAN": -0.45, "HSE06": -0.73, "DD-PBE0": -1.14, "HISS": -0.84, "HSE06, relaxed": -0.77}}, "those_levels_over_the_valence_edge_eV": {"(+1/−1)": {"r²SCAN": 0.47, "HSE06": 1.46, "DD-PBE0": 2.11, "HISS": 2.0, "HSE06, relaxed": 1.51}, "(+1/0)": {"r²SCAN": 0.01, "HSE06": 1.09, "DD-PBE0": 1.69, "HISS": 1.4, "HSE06, relaxed": 1.15}, "(0/−1)": {"r²SCAN": 0.94, "HSE06": 1.83, "DD-PBE0": 2.54, "HISS": 2.61, "HSE06, relaxed": 1.87}}, "correlation_energy_U,_the_second_electron's_level_less_the_first's_eV": {"r²SCAN": 0.94, "HSE06": 0.74, "DD-PBE0": 0.84, "HISS": 1.2, "HSE06, relaxed": 0.73}, "stablest_of_these_charges_at_the_conduction_edge,_before_any_hop": {"r²SCAN": "−1", "HSE06": "−1", "DD-PBE0": "−1", "HISS": "−1", "HSE06, relaxed": "−1"}, "those_methods_agree_on_it": true, "formation_energy_of_this_site's_bare_vacancy,_before_any_settling_elsewhere,_by_charge_eV": {"+2": {"r²SCAN": 4.57, "HSE06": 4.8, "DD-PBE0": 5.8, "HISS": 5.83, "HSE06, relaxed": 4.85}, "0": {"r²SCAN": 3.97, "HSE06": 3.83, "DD-PBE0": 3.93, "HISS": 4.27, "HSE06, relaxed": 3.83}}, "energy_of_filling_it_from_½N₂,_with_electrons_at_the_conduction_edge_eV": {"from charge 0 to −1": {"r²SCAN": 0.02, "HSE06": -0.01, "DD-PBE0": -0.5, "HISS": -0.47, "HSE06, relaxed": -0.05}, "from charge +2 to −1": {"r²SCAN": -0.58, "HSE06": -0.98, "DD-PBE0": -2.37, "HISS": -2.03, "HSE06, relaxed": -1.08}}, "repeats": [{"method": "Exact exchange with RPA correlation in our DFT code, on r²SCAN's orbitals, with a screening cutoff of 200 eV and at the same k-point and structures. The program warns of so coarse a mesh, but in one InGaZnO₄ cell a 2×2×2 one moved a level and two barriers of vacancies or H by under 0.01 eV (about 1% of a barrier). The gap and the edge are G₀W₀'s, on r²SCAN, with a 2×2×2 mesh and a screening cutoff of 100 eV, and the images' correction is r²SCAN's.", "cell's_gap_eV": 3.15, "level_(+1/−1)_from_the_conduction_edge_eV": -1.54}], "note_on_the_runs": "A run of rough relaxations has up to four, with the time of all and the steps of the longest.", "run_times": ["rough r²SCAN relaxations of a search, in our DFT code, 32 runs (168 atoms): 138 to 3,038 s each on 4 vCPUs (AMD EPYC, Intel Xeon).", "relaxations with a learned potential, and not DFT, 2 runs (168 atoms): 7 s each on one shared H100.", "r²SCAN relaxation and single point, in our DFT code, 4 runs (168 atoms): 211 to 474 s each on 8 vCPUs (AMD EPYC, Intel Xeon).", "single points in HSE06, DD-PBE0, HISS, with the search for lower states, in our DFT code, 3 runs (168 atoms): 46 to 107 s each on one H100.", "HSE06 relaxation and single point, in our DFT code, 3 runs (168 atoms): 25 to 45 s each on one H100.", "r²SCAN force constants by finite differences, in our DFT code, 3 runs (168 atoms): 182 to 384 s each on 8 vCPUs (AMD EPYC).", "the molecule N₂ in each method, with its modes, in our DFT code (2 atoms): 175 s on 8 vCPUs (AMD EPYC).", "the molecule O₂ in each method, in our DFT code (2 atoms): 229 s on 8 vCPUs (AMD EPYC).", "single point with r²SCAN, then GW, in our DFT code (168 atoms): 41 s on one H200.", "single point with r²SCAN, then the RPA, in our DFT code, 2 runs (168 atoms): 313 to 315 s each on one H100.", "rough r²SCAN relaxations of a search, in our DFT code (168 atoms): 55 s on 8 vCPUs (AMD EPYC).", "single points in HSE06, DD-PBE0, HISS, with the search for lower states, in our DFT code (168 atoms): 51 s on one H200.", "HSE06 relaxation and single point, in our DFT code (168 atoms): 20 s on one H200.", "single points in r²SCAN, HSE06, DD-PBE0, HISS, with the search for lower states, in our DFT code (168 atoms): 166 s on one H200.", "single points in HSE06, with the search for lower states, in our DFT code (168 atoms): 36 s on one H200."]}